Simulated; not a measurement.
{"formula": "Cs4RbNaBi2", "space_group": "P-6m2", "property": "spin–orbit splittings at the band edges", "method": {"name": "r²SCAN with spin–orbit coupling", "program": "dft", "known_error": "In our tests on 11 semiconductors with no atom heavier than tellurium, r²SCAN's split-off energies were typically 5% under the measured ones (in Carrier and Wei, arXiv:cond-mat/0403409), while its gaps are usually too narrow, and its spin splittings have had only one test against measurement (Sakano et al., arXiv:1205.3005)."}, "notes": ["The bands, and so the gap, were made self-consistent with spin–orbit coupling, with no atom moved.", "The remaining notes are on the crystal's structure and ground state.", "Without spin–orbit coupling, the gap in r²SCAN+rVV10 of a compound of Pb, Bi or Po can be far wider than the real one, as it is in PbTe and Bi₂Te₃.", "With spin–orbit coupling a gap in r²SCAN+rVV10 is usually too narrow, so it needn't be nearer the real one than the gap without."], "values": {"r²SCAN_gap_without_the_coupling_eV": 0.16, "r²SCAN_gap_with_the_coupling_eV": 0.0}, "structure": {"cell": {"a": 6.209, "c": 12.09}, "sites": [["Cs", "2g", 0, 0, 0.3355], ["Cs", "2h", "1/3", "2/3", 0.1655], ["Rb", "1e", "2/3", "1/3", 0], ["Na", "1f", "2/3", "1/3", 0.5], ["Bi", "1a", 0, 0, 0], ["Bi", "1d", "1/3", "2/3", 0.5]], "relaxed_in": "r²SCAN+rVV10", "starting_structure": "a calculated one from the Open Quantum Materials Database"}, "ground_state": {"method": "r²SCAN+rVV10", "program": "dft", "energy_above_hull_meV_per_atom": 27, "magnetic_order": "none"}, "notes_on_the_results": {"notes": ["With the coupling any gap is under 0.05 eV in this functional, so there are no band edges to tell of.", "The remaining notes are on the crystal's structure and ground state.", "Spin–orbit coupling takes the ground state's density of states at the Fermi level from 0.00 to 0.49 per eV per atom."]}, "run_times": {"this_property": ["r²SCAN single point, 2 runs (8 atoms): 10 s (32 k-points) and 22 s (108 k-points) on 4 vCPUs (Intel Xeon).", "r²SCAN single point with band energies, 2 runs (8 atoms, 75 k-points): 28 s (bands at 18 k-points) and 50 s (bands at 56 k-points) on 4 vCPUs (Intel Xeon).", "r²SCAN+SOC single point with band energies (8 atoms, 75 k-points, with a search for the band edges over many further k-points): 39 s on 16 vCPUs (Intel Xeon).", "Together these used 18 vCPU-minutes."]}}